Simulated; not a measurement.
{"formula": "Bi6ZnO7(PO4)2", "space_group": "C2", "property": "spin–orbit splittings at the band edges", "method": {"name": "r²SCAN with spin–orbit coupling", "program": "dft", "known_error": "In our tests on 11 semiconductors with no atom heavier than tellurium, r²SCAN's split-off energies were typically 5% under the measured ones (in Carrier and Wei, arXiv:cond-mat/0403409), while its gaps are usually too narrow, and its spin splittings have had only one test against measurement (Sakano et al., arXiv:1205.3005)."}, "notes": ["The bands, and so the gap, were made self-consistent with spin–orbit coupling, with no atom moved.", "Coordinates of k are in the reciprocal axes of the conventional cell.", "The remaining notes are on the crystal's structure and ground state.", "With spin–orbit coupling a gap in r²SCAN is usually too narrow, so it needn't be nearer the real one than the gap without."], "caution": "The crystal's structure or ground state is in some doubt; see the notes after the results.", "structure": {"cell": {"a": 15.232, "b": 5.456, "c": 17.123, "beta": 104.6}, "sites": [["Bi", "4c", 0.0219, 0, 0.4039], ["Bi", "4c", 0.0278, 0.543, 0.7444], ["Bi", "4c", 0.0709, 1.0072, 0.924], ["Bi", "4c", 0.0958, 0.5032, 0.0881], ["Bi", "4c", 0.1429, 0.0201, 0.244], ["Bi", "4c", 0.2083, 0.4855, 0.3904], ["Zn", "4c", 0.1893, 0.9761, 0.77], ["P", "4c", 0.1389, 0.4371, 0.5754], ["P", "4c", 0.2163, 0.4667, 0.8979], ["O", "2a", 0, 0.26, 0], ["O", "2a", 0, 0.7502, 0], ["O", "4c", 0.0229, 0.7373, 0.1612], ["O", "4c", 0.0327, 0.2333, 0.1595], ["O", "4c", 0.0516, 0.3837, 0.6044], ["O", "4c", 0.0688, 0.911, 0.7099], ["O", "4c", 0.0924, 0.7201, 0.3375], ["O", "4c", 0.0944, 0.2102, 0.3365], ["O", "4c", 0.1409, 0.2719, 0.5026], ["O", "4c", 0.1438, 0.7087, 0.5553], ["O", "4c", 0.1754, 0.6945, 0.8462], ["O", "4c", 0.176, 0.4502, 0.9706], ["O", "4c", 0.1808, 0.2386, 0.8438], ["O", "4c", 0.1795, -0.0239, 0.0835], ["O", "4c", 0.2063, 0.4034, 0.2646], ["O", "4c", 0.2222, 0.3598, 0.6449]], "relaxed_in": "r²SCAN", "starting_structure": "a calculated one from the Materials Project"}, "values": {"r²SCAN_gap_without_the_coupling_eV": 3.27, "r²SCAN_gap_with_the_coupling_eV": 2.87, "valence_top_at": "near k = (0.25, 0, 0.29)", "conduction_bottom_at": "near k = (0.92, 0, −0.62)", "valence_spin_splitting_meV": 5, "conduction_spin_splitting_meV": 5}, "ground_state": {"method": "r²SCAN", "program": "dft", "energy_above_hull_meV_per_atom": 0, "magnetic_order": "none"}, "notes_on_the_results": {"notes": ["Without the coupling, neither edge is a threefold level that lies clear of the other bands, so no split-off energy is given.", "Spins at the valence edge: the band's two branches lie 4.9 meV apart. The edge lies 0.116 Å⁻¹ from the zone-boundary point k = (0, 0, 0.5), where time reversal makes them meet, and 18 meV higher than the band there. That is more than the splitting, so the edge has been moved by something else, and no linear coefficient describes it.", "Spins at the conduction edge: the band's two branches lie 5.4 meV apart. The edge lies 0.066 Å⁻¹ from the zone-boundary point k = (1, 0, −0.5), where time reversal makes them meet, and 2.8 meV lower than the band there. Near that point they part by 2αk, with α of 0.09 eV Å along [0 1 0], 0.07 roughly along [3 0 −1], and next to nothing at right angles to both. But the edge lies in a direction in which they part far less, so it has been moved by something else, and no linear coefficient describes it.", "The remaining notes are on the crystal's structure and ground state.", "The ground state's band edges weren't searched for again with spin–orbit coupling, so its gap with that may be too wide.", "Without spin–orbit coupling, a wide gap in r²SCAN of an oxide of Bi is typically within about 10% of the measured edge of absorption."]}, "run_times": {"this_property": ["r²SCAN+SOC single point with band energies (48 atoms, 25 k-points, with a search for the band edges over many further k-points): 7.1 min on 16 vCPUs (AMD EPYC)."]}}